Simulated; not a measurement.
{"formula": "BaMoO4", "space_group": "I4_1/amd", "property": "Seebeck coefficient against doping and temperature", "of": {"carriers": "electrons"}, "method": {"name": "Boltzmann equation at a constant relaxation time, on HSE06's bands with spin–orbit coupling, as our own script fitted them to its levels and r²SCAN's", "program": "The DFT code and BoltzTraP2 26.3.1", "known_error": "In our only tests with gaps over 1 eV in r²SCAN, on three oxides and TiCoSb, whose gaps reach 2.2 eV, it fell short of all 14 measured coefficients, typically by a third."}, "notes": ["BoltzTraP2 interpolated the bands from 90 k-points that symmetry leaves distinct, and misses further points near the edges by about 1 meV.", "Each mass is that of one parabolic band with as many electrons and the same conductivity or Seebeck coefficient.", "The values without an axis are for grains of all orientations side by side.", "While one sign of carrier conducts, the coefficient depends on how the relaxation time changes with energy, and not on its length. The second set of values has scattering in proportion to the density of states, which in doped crystals missed measurements by more, nearly always falling short, and sometimes had the wrong sign.", "The highest power factor is sought among the dopings of 10¹⁷ to 10²¹ per cm³ that give the coefficient the carriers' own sign, and leave the Fermi level within 0.5 eV of the gap.", "Doping only moves the Fermi level in the static crystal's bands, which is crude at 10²¹ per cm³. Phonon drag and polarons are left out, and whether the crystal can be so doped or so heated isn't calculated.", "The remaining notes are on the crystal's structure and ground state.", "In a wide-gap oxide of Ti, V, Nb, Ta, Mo or W, the gap in r²SCAN is typically 0 to 15% below the measured edge of absorption, by our tests."], "caution": "The crystal's structure or ground state is in some doubt; see the notes after the results.", "structure": {"origin_choice": 2, "cell": {"a": 8.018, "c": 7.14}, "sites": [["Ba", "4a", 0, 0.75, 0.125], ["Mo", "4b", 0, 0.25, 0.375], ["O", "16h", 0, 0.076, 0.2227]], "relaxed_in": "r²SCAN", "starting_structure": "a calculated one from the Open Quantum Materials Database"}, "values": {"net_doping_per_cm3": [1e+18, 1e+19, 1e+20, 1e+21], "seebeck_coefficient_microvolt_per_K": {"300 K": [-501, -305, -130, -33], "600 K": [-593, -395, -206, -64], "900 K": [-646, -448, -254, -91]}, "seebeck_coefficient_with_scattering_by_density_of_states_microvolt_per_K": {"300 K": [-449, -255, -91, -9], "600 K": [-539, -342, -156, -21], "900 K": [-589, -391, -199, -37]}, "seebeck_coefficient_by_axis_microvolt_per_K": {"a": {"300 K": [-501, -305, -130, -33], "600 K": [-592, -395, -206, -64], "900 K": [-646, -448, -254, -91]}, "c": {"300 K": [-502, -306, -130, -33], "600 K": [-593, -396, -206, -64], "900 K": [-646, -448, -255, -91]}}, "conductivity_over_relaxation_time_1e18_per_ohm_m_s": {"300 K": [0.025, 0.25, 2.5, 19], "600 K": [0.024, 0.24, 2.3, 19], "900 K": [0.022, 0.22, 2.1, 17]}, "conductivity_over_relaxation_time_by_axis_1e18_per_ohm_m_s": {"a": {"300 K": [0.025, 0.25, 2.5, 19], "600 K": [0.024, 0.24, 2.3, 18], "900 K": [0.022, 0.22, 2.1, 17]}, "c": {"300 K": [0.026, 0.25, 2.5, 20], "600 K": [0.024, 0.24, 2.3, 19], "900 K": [0.022, 0.22, 2.1, 17]}}, "fermi_level_above_the_conduction_band_bottom_eV": {"300 K": [-0.09, -0.02, 0.06, 0.3], "600 K": [-0.23, -0.11, 0.03, 0.29], "900 K": [-0.4, -0.21, -0.02, 0.26]}, "conductivity_mass_in_electron_masses": {"300 K": [1.1, 1.1, 1.1, 1.5], "600 K": [1.2, 1.2, 1.2, 1.5], "900 K": [1.3, 1.3, 1.3, 1.7]}, "seebeck_mass_in_electron_masses": {"300 K": [1.1, 1.1, 1.1, 1.1], "600 K": [1.1, 1.1, 1.1, 1.1], "900 K": [1.1, 1.1, 1.1, 1.1]}, "highest_power_factor_over_relaxation_time_1e10_W_per_m_K2_s": {"300 K": 4.1, "600 K": 11, "900 K": 17}, "doping_at_that_power_factor_per_cm3": {"300 K": 9e+19, "600 K": 2e+20, "900 K": 4e+20}, "seebeck_coefficient_at_that_power_factor_microvolt_per_K": {"300 K": -137, "600 K": -142, "900 K": -155}, "gap_of_these_bands_eV": 5.42}, "ground_state": {"method": "r²SCAN", "program": "dft", "energy_above_hull_meV_per_atom": 35, "magnetic_order": "none"}, "notes_on_the_results": {"notes": ["The bands are r²SCAN's, corrected by a fit to HSE06's own levels at 36 k-points. Near the edges the fit misses a point that is left out of it by about 2 meV, on average.", "The bands have a gap of 5.42 eV, against a gap of 4.36 eV in r²SCAN with spin–orbit coupling.", "Within 0.3 eV of their bottom, the conduction bands have minima at Γ (one valley).", "The remaining notes are on the crystal's structure and ground state.", "The crystal lies 35 meV per atom above another structure of this formula, a measured one (COD 2300459) in space group I4_1/a."]}, "run_times": {"this_property": ["r²SCAN+SOC single point with band energies, 3 runs (12 atoms, 45 k-points): from 7 s (bands at 6 k-points) to 26 s (bands at 99 k-points) on 16 vCPUs (AMD EPYC), summing to 47 s.", "Gaussian-process model of a hybrid's correction to the bands, 3 runs: 1 to 2 s each on 4 vCPUs (AMD EPYC), summing to 4 s.", "HSE06+SOC single point with band energies, 2 runs (12 atoms, 3×3×3 k-mesh, light settings): 70 s (bands at 12 k-points) and 83 s (bands at 18 k-points) on 16 vCPUs (AMD EPYC).", "BoltzTraP2, band interpolation and Boltzmann transport (12 atoms, 16 bands, 90 irreducible k-points): 7 s on 4 vCPUs (AMD EPYC).", "BoltzTraP2, band interpolation and search for valleys (12 atoms, 16 bands, 90 irreducible k-points): 2 s on 4 vCPUs (AMD EPYC).", "Together these used 54 vCPU-minutes."]}}